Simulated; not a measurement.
{"material": "amorphous Si₅₄Ge₄₆ oxide", "family": "silicate glasses and oxynitrides", "design": {"base": "Si", "second": "Ge", "second_percent": 46, "third": null, "third_percent": 0, "fourth": null, "fourth_percent": 0, "nitrogen": 0}, "nominal_atomic_percent": {"Ge": 15.33, "O": 66.67, "Si": 18.0}, "method": "One cell of this glass, which learned potentials quenched from the melt and DFT then relaxed. One cell's values scatter about the glass's. Springs kept the hot anions from pairing. So fast a quench leaves more disorder than a real glass has, and the composition may really crystallise or unmix. VASP then calculated the cells in r²SCAN+rVV10 at one k-point, without spin. A cell counts as relaxed if no force is over 0.15 eV/Å. A learned potential proposes how the ions follow a strain or a field, and directions in which it slides are pinned. That can leave one cell's modulus a fifth too high. The moduli are Voigt's averages, an upper bound. Neighbours are counted within 1.32 times the cation's usual distance to its three nearest anions, and their means are over the cations. The mean bond length averages each kind of bond's median. The formation energy is from the elements' crystals and molecules, whose runs had their own cutoff and k-meshes, with no correction. The electrons' responses are plain r²SCAN's. The spectrum is of independent electrons on a finer mesh, with the empty bands raised by HSE06's shift. Tauc's line is fitted where α is 30,000 to 200,000 per cm, and no gap is given where it ends well below the cells' lowest transitions. The index is at 633 nm, from ε∞ in a finite field, with that spectrum's dispersion.", "check_against_measurements": {"summary": "Against measurements on dense films and bulk glasses of oxides and oxynitrides, this method's mean error, and its root-mean-square error in a change, were: density 1% low and 5% (45 cases); Young's modulus 18% low and 21% (29 cases); index 1% high and 3% (34 cases); dielectric constant κ 3% low and 37% (76 cases); Tauc gap 13% low and 23% (31 cases, and 1 with no value). Over amorphous materials of all sorts, they were 1% high and 2% for 50 bond lengths, and 1% high and 13% for 53 coordination numbers. No formation energy or thermal conductivity was compared.", "properties": {"density": {"bar": "met", "least_change_taken_as_resolved": "12%"}, "Young's modulus": {"bar": "missed, with an error in a change of 21% (23% among films), against a bar of 11% and 64% for predicting no change", "least_change_taken_as_resolved": "26%"}, "refractive index": {"bar": "missed, with an error in a change of 4.1% among films, against a bar of 3.5% and 19% for predicting no change", "least_change_taken_as_resolved": "7%"}, "dielectric constant κ": {"bar": "missed, with an error in a change of 37% (45% among films), against a bar of 15% and 90% for predicting no change", "least_change_taken_as_resolved": "57%"}, "Tauc gap": {"bar": "missed, with an error in a change of 23%, against a bar of 9% and 39% for predicting no change", "least_change_taken_as_resolved": "26%"}, "mean bond length": {"bar": "missed, with an error in a change of 2.7% among films, against a bar of 2% and 22% for predicting no change", "least_change_taken_as_resolved": "4%"}, "mean coordination number": {"bar": "missed, with an error in a change of 13% (15% among films), against a bar of 10% and 69% for predicting no change", "least_change_taken_as_resolved": "17%"}}}, "atoms_in_the_cell": {"Ge": 15, "O": 66, "Si": 18}, "density_g_per_cm3": 2.986, "youngs_modulus_gpa": 58.201, "mean_coordination": 4.0, "mean_bond_length_angstrom": 1.678, "formation_energy_ev_per_atom": -2.399, "static_dielectric_constant": 4.794, "refractive_index": 1.552, "tauc_gap_ev": 5.244, "bulk_modulus_gpa": 34.348, "shear_modulus_gpa": 23.9, "electronic_dielectric_constant": 2.374, "hse06_gap_between_levels_at_gamma_ev": 5.626, "failures": [], "structure_from_the_learned_potential": {"cubic_cell_side_angstrom": 11.426, "positions_angstrom": {"Ge": [[7.068, 8.197, 1.185], [4.912, 9.065, 11.123], [6.556, 0.481, 6.866], [0.088, 6.192, 2.664], [4.283, 7.368, 4.517], [7.201, 2.655, 9.364], [3.436, 3.478, 1.096], [3.959, 0.181, 4.913], [7.79, 5.436, 10.811], [1.714, 10.181, 6.877], [1.629, 6.41, 9.576], [5.332, 4.481, 5.555], [10.001, 6.371, 8.534], [2.94, 2.838, 6.1], [10.9, 1.689, 2.948]], "O": [[8.721, 6.446, 9.719], [3.04, 3.125, 2.751], [6.692, 9.088, 11.115], [0.648, 9.255, 5.833], [0.069, 6.994, 9.122], [1.436, 9.692, 3.432], [4.77, 8.072, 7.364], [6.767, 4.345, 9.8], [10.365, 9.863, 2.771], [7.255, 7.844, 6.483], [4.571, 6.018, 5.563], [4.671, 2.474, 0.41], [8.93, 6.101, 5.282], [9.894, 2.487, 1.767], [9.198, 3.525, 6.051], [6.088, 0.476, 1.548], [2.513, 7.583, 1.829], [10.356, 4.736, 8.036], [8.066, 10.65, 3.724], [1.509, 5.205, 2.874], [2.235, 4.108, 5.13], [9.174, 8.628, 4.837], [2.222, 9.028, 8.045], [4.215, 9.16, 9.585], [2.625, 7.769, 4.809], [3.083, 6.707, 8.67], [2.822, 1.506, 4.954], [0.978, 0.088, 7.74], [2.183, 2.432, 7.588], [11.206, 4.002, 0.021], [9.929, 1.023, 4.224], [7.34, 1.696, 3.91], [4.295, 11.02, 3.314], [6.348, 1.598, 8.205], [8.138, 0.541, 6.104], [8.019, 4.203, 3.8], [6.003, 9.225, 2.25], [8.436, 8.314, 2.259], [10.232, 5.063, 2.342], [9.698, 7.54, 7.278], [5.33, 8.715, 4.966], [0.889, 9.58, 0.921], [6.263, 10.205, 7.159], [6.928, 4.67, 6.213], [5.368, 0.883, 5.654], [5.49, 3.653, 4.01], [4.66, 6.723, 2.935], [4.212, 10.294, 0.727], [7.032, 1.747, 10.853], [0.058, 7.095, 1.17], [3.217, 10.462, 5.999], [4.704, 7.464, 0.384], [10.973, 2.228, 7.291], [0.652, 2.158, 9.623], [1.64, 4.688, 9.773], [1.94, 7.628, 10.8], [8.8, 2.71, 8.67], [0.471, 0.467, 2.193], [2.09, 2.874, 0.207], [0.491, 2.88, 3.658], [7.191, 6.49, 0.673], [0.134, 7.36, 3.98], [6.753, 3.027, 1.774], [3.678, 5.203, 0.925], [8.696, 4.264, 0.28], [4.473, 3.442, 6.642]], "Si": [[6.891, 3.132, 3.362], [1.329, 8.027, 0.793], [8.38, 0.627, 4.49], [3.852, 6.698, 1.527], [1.017, 3.426, 10.584], [0.841, 1.678, 8.074], [5.187, 10.627, 2.015], [10.024, 3.982, 1.127], [9.795, 3.296, 7.535], [3.577, 8.239, 8.417], [1.216, 8.485, 4.502], [8.291, 4.638, 5.329], [1.817, 3.785, 3.592], [6.144, 1.904, 0.775], [0.422, 10.284, 2.318], [5.931, 8.762, 6.498], [8.758, 7.559, 5.966], [8.978, 9.344, 3.399]]}}, "structure_relaxed_by_dft": {"cubic_cell_side_angstrom": 11.381, "positions_angstrom": {"Ge": [[7.025, 8.164, 1.182], [4.891, 9.035, 11.059], [6.522, 0.485, 6.835], [0.085, 6.171, 2.64], [4.27, 7.346, 4.494], [7.165, 2.644, 9.32], [3.416, 3.446, 1.101], [3.922, 0.174, 4.901], [7.732, 5.412, 10.759], [1.695, 10.123, 6.865], [1.648, 6.354, 9.539], [5.318, 4.47, 5.561], [9.968, 6.353, 8.504], [2.928, 2.829, 6.117], [10.867, 1.692, 2.944]], "O": [[8.674, 6.429, 9.68], [3.045, 3.106, 2.768], [6.676, 9.066, 11.064], [0.62, 9.229, 5.805], [0.079, 6.951, 9.125], [1.438, 9.668, 3.414], [4.768, 8.018, 7.317], [6.712, 4.33, 9.745], [10.329, 9.847, 2.717], [7.248, 7.816, 6.432], [4.547, 6.003, 5.552], [4.639, 2.445, 0.386], [8.94, 6.092, 5.259], [9.839, 2.474, 1.77], [9.176, 3.502, 5.986], [6.061, 0.467, 1.548], [2.512, 7.558, 1.831], [10.311, 4.721, 7.988], [8.032, 10.622, 3.703], [1.511, 5.186, 2.857], [2.233, 4.107, 5.141], [9.179, 8.625, 4.815], [2.198, 8.928, 7.995], [4.202, 9.125, 9.516], [2.612, 7.743, 4.8], [3.104, 6.632, 8.627], [2.773, 1.492, 4.972], [0.966, 0.06, 7.755], [2.18, 2.41, 7.607], [11.147, 4.012, 0.03], [9.919, 1.006, 4.226], [7.343, 1.72, 3.893], [4.237, 10.983, 3.291], [6.293, 1.588, 8.179], [8.112, 0.553, 6.091], [7.964, 4.239, 3.759], [5.952, 9.177, 2.245], [8.396, 8.282, 2.255], [10.169, 5.053, 2.337], [9.688, 7.54, 7.258], [5.315, 8.703, 4.929], [0.911, 9.556, 0.895], [6.24, 10.167, 7.135], [6.924, 4.671, 6.2], [5.35, 0.881, 5.605], [5.455, 3.63, 4.019], [4.658, 6.677, 2.921], [4.174, 10.257, 0.71], [7.02, 1.735, 10.811], [0.067, 7.067, 1.141], [3.209, 10.403, 6.003], [4.685, 7.432, 0.366], [10.941, 2.213, 7.249], [0.607, 2.133, 9.612], [1.648, 4.633, 9.742], [1.974, 7.585, 10.749], [8.757, 2.696, 8.61], [0.497, 0.492, 2.172], [2.044, 2.837, 0.255], [0.486, 2.885, 3.672], [7.14, 6.455, 0.674], [0.123, 7.34, 3.954], [6.696, 3.029, 1.76], [3.659, 5.17, 0.908], [8.634, 4.229, 0.265], [4.468, 3.427, 6.659]], "Si": [[6.853, 3.141, 3.345], [1.343, 8.001, 0.774], [8.362, 0.636, 4.479], [3.844, 6.664, 1.515], [0.994, 3.396, 10.565], [0.828, 1.654, 8.068], [5.142, 10.582, 2.006], [9.957, 3.97, 1.127], [9.76, 3.279, 7.478], [3.573, 8.171, 8.366], [1.205, 8.46, 4.481], [8.276, 4.64, 5.291], [1.821, 3.778, 3.601], [6.114, 1.888, 0.767], [0.44, 10.263, 2.286], [5.921, 8.728, 6.46], [8.761, 7.551, 5.937], [8.957, 9.325, 3.374]]}}, "run_times": ["melt and quench on the learned potential PET-MAD-S 1.6 (with VASP's single points, to correct its pressure), 6 runs (99 to 102 atoms): 4,072 to 9,634 s each on 4 vCPUs (AMD EPYC, Intel Xeon).", "r²SCAN+rVV10 relaxation in VASP, 6 runs (99 to 102 atoms): 700 to 1,751 s each on 16 vCPUs (AMD EPYC, Intel Xeon).", "r²SCAN response to a field in VASP, 4 runs (99 to 102 atoms): 1,084 to 3,239 s each on 16 vCPUs (AMD EPYC, Intel Xeon).", "r²SCAN+rVV10 force constants in VASP, 4 runs (99 to 102 atoms): 1,017 to 2,217 s each on 16 vCPUs (AMD EPYC, Intel Xeon).", "r²SCAN+rVV10 elastic constants in VASP, 6 runs (99 to 102 atoms): 1,732 to 3,331 s each on 16 vCPUs (AMD EPYC, Intel Xeon).", "HSE06 levels in VASP, 4 runs (99 to 102 atoms): 198 to 327 s each on 16 vCPUs (AMD EPYC, Intel Xeon).", "r²SCAN optical spectrum in VASP, 4 runs (99 to 102 atoms): 533 to 1,272 s each on 16 vCPUs (AMD EPYC, Intel Xeon).", "r²SCAN response to a field in VASP (again, by damped steps, as the Born charges had missed their sum rule), 2 runs (99 atoms): 1,454 to 3,279 s each on 16 vCPUs (AMD EPYC, Intel Xeon)."]}